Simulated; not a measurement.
{"material": "amorphous Si₇₁Sc₂₀La₉ oxide", "family": "silicate, aluminate and oxynitride glasses", "design": {"Al": 0, "Mg": 0, "Sr": 0, "La": 9, "Y": 0, "Sc": 20, "Ta": 0, "Ti": 0, "nitrogen": 0}, "nominal_atomic_percent": {"Si": 24.87, "Sc": 7.0, "La": 3.15, "O": 64.97}, "method": "A learned potential (a NEP fitted to r²SCAN) cooled 16 melts of about 400 atoms from 3950 K at 7 K/ps in LAMMPS. Anions were kept from pairing in the melts, and any percentage of N in the name is of the anions. The densities and neighbours are the potential's, at 300 K, over the 16 that stayed amorphous. The mean coordination counts the anions around a cation, which lie within 3.2 Å of La, 2.75 Å of Sc and 2.1 Å of Si. The neighbours are counted in the same way. The rest are means over small cells, which the potential quenched faster. r²SCAN in the DFT code relaxed the atoms without spin, in a cell whose volume the potential had set, and HSE06 was run on the result. A gap lies between a cell's highest filled and lowest empty levels at Γ, so tail and defect states count. The formation energy is from the elements' crystals and O₂ and N₂ molecules, with no correction. The quench is many orders of magnitude faster than any real melt's, and the glass has no hydrogen or pores, so a deposited film may be denser or lighter. This composition may crystallise or unmix when it is really melted.", "check_against_measurements": {"summary": "This method's density was compared with 56 measurements on bulk silicate, aluminate and oxynitride glasses, of which 23 were new after the potential's last refit. It was 4% low on average and 11% low at worst, in the only glass with Ta, and a change between two glasses was off by 3.7% (root mean square). Only one glass had Ti, and every one with nitrogen also had Mg, Sr, Sc, Y or La. The number density is the same quantity over the known mean mass, so it has the same errors. No deposited film was compared, and nor was any gap, formation energy or coordination number.", "properties": {"density": {"bar": "met", "least_change_taken_as_resolved": "8%"}, "number density": {"bar": "met", "least_change_taken_as_resolved": "8%"}}}, "density_g_per_cm3": {"mean": 2.858, "standard_error": 0.011}, "atoms_per_nm3": {"mean": 69.127, "standard_error": 0.228}, "mean_coordination": {"mean": 4.55, "standard_error": 0.01}, "formation_energy_ev_per_atom": {"mean": -3.116, "standard_error": 0.004}, "r2scan_gap_ev": {"mean": 4.419, "standard_error": 0.14}, "hse06_gap_ev": {"mean": 5.834, "standard_error": 0.173}, "each_glass_density_g_per_cm3": [2.881, 2.861, 2.847, 2.879, 2.867, 2.835, 2.884, 2.782, 2.849, 2.902, 2.783, 2.878, 2.799, 2.887, 2.953, 2.84], "neighbours": {"La": {"O": {"number": 6.881, "distance_angstrom": 2.572}}, "Sc": {"O": {"number": 5.45, "distance_angstrom": 2.143}}, "Si": {"O": {"number": 4.003, "distance_angstrom": 1.629}}}, "small_cells": {"asked": 6, "relaxed": 6, "with_hse06": 6, "whose_relaxation_ended_early": 0, "with_crystalline_order": 0}, "run_times": ["a learned potential's quench at 7 K/ps in LAMMPS, 4 melts to a run, 4 runs (400 to 402 atoms): 5,274 to 5,338 s each on 4 vCPUs (AMD EPYC).", "a learned potential's quench of 6 small cells in LAMMPS (80 atoms): 245 s on 4 vCPUs (AMD EPYC).", "r²SCAN relaxation, 6 runs (80 atoms): 33 to 63 s each on 16 vCPUs (AMD EPYC, Intel Xeon).", "r²SCAN single point, 6 runs (80 atoms): 6 to 15 s each on 16 vCPUs (AMD EPYC, Intel Xeon).", "HSE06 single point, 6 runs (80 atoms): 12 to 16 s each on 16 vCPUs (AMD EPYC)."]}